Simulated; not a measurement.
{"formula": "InAlN2", "space_group": "Pna2_1", "property": "quasiparticle band gap", "method": {"name": "G₀W₀ from r²SCAN, without phonons or spin–orbit coupling, but for the values that name the coupling", "program": "dft", "known_error": "In our tests on 16 semiconductors with heavy atoms, none an oxide, G₀W₀ from r²SCAN missed the measured band gap by 0.2 eV on average without spin–orbit coupling, and by 0.13 with it."}, "notes": ["For the gap with spin–orbit coupling, each band edge is moved as the coupling moves it in r²SCAN.", "Excitons absorb light below this gap: by some tens of meV in a covalent semiconductor, by up to several tenths of an eV in an oxide, and by 1 to 4 eV where molecular ions or separate groups, such as NO₂⁻ or VO₄³⁻, hold them.", "The DFT code gives the quasiparticle levels, and our own scripts extrapolate them in plane waves and k-points and interpolate them onto a denser mesh of k-points."], "structure": {"cell": {"a": 5.714, "b": 6.646, "c": 5.359}, "sites": [["In", "4a", 0.0908, 0.1235, 0], ["Al", "4a", 0.0761, 0.6256, 0.0028], ["N", "4a", 0.0596, 0.6032, 0.3545], ["N", "4a", 0.1042, 0.147, 0.4061]], "relaxed_in": "r²SCAN", "starting_structure": "a calculated one from the Materials Project"}, "values": {"band_gap_eV": 3.07, "gap_type": "direct", "valence_top_at": "Γ", "conduction_bottom_at": "Γ", "least_direct_gap_eV": 3.07, "numerical_error_eV": 0.06, "quasiparticle_weight_at_valence_top": 0.77, "quasiparticle_weight_at_conduction_bottom": 0.81, "gap_between_the_same_states_in_r²SCAN_eV": 2.04, "gap_between_the_same_states_with_bare_exchange_eV": 9.2, "band_gap_with_spin_orbit_eV": 3.07, "least_direct_gap_with_spin_orbit_eV": 3.07}, "measured": ["Measured on Al0.5In0.5N (alloy, wurtzite, P63mc): optical gap 2.56 eV (film, sputtered on sapphire, degenerate n-type 10^20-10^21 cm-3, Burstein-Moss shifted)."], "ground_state": {"method": "r²SCAN", "program": "dft", "energy_above_hull_meV_per_atom": 14, "band_gap_eV": 2.04, "magnetic_order": "none"}, "notes_on_the_results": {"notes": ["On 32 k-points, with the screening and the empty bands cut off at 100 eV, G₀W₀'s gap is an unconverged 2.82 eV. Extrapolating the mesh, from 16 and 32 points, changes that by +0.02 eV. Extrapolating the basis, by runs with harder PAW files and cutoffs of up to 260 eV on a coarser mesh, and by a remainder that is fitted to higher cutoffs in small cells, changes it by +0.23 eV. The numerical error is about ±0.06 eV, mostly from the basis.", "Spin–orbit coupling changes r²SCAN's gap by under 0.02 eV."]}, "run_times": {"this_property": ["G₀W₀@r²SCAN quasiparticle energies with their ground state, 6 runs (16 atoms): from 8 s (2 k-points, 514 bands, 100 eV screening cutoff) to 81 s (32 k-points, 514 bands, 100 eV screening cutoff) on 4 vCPUs (AMD EPYC), summing to 3.6 min.", "r²SCAN single point with band energies, 2 runs (16 atoms, 48 k-points): 11 s (bands at 1 k-point) and 18 s (bands at 7 k-points) on 4 vCPUs (Intel Xeon).", "r²SCAN+SOC single point with band energies (16 atoms, 48 k-points, with a search for the band edges over many further k-points): 3 s on one H100 GPU.", "Together these used 16 vCPU-minutes and 3 s of an H100."]}}